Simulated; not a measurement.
{"formula": "Y3Co3Ni", "space_group": "Cmcm", "property": "altermagnetism and spin splitting", "method": {"name": "r²SCAN", "program": "dft", "known_error": "Its classing of a given order agreed with a second analysis for all 137 antiferromagnets in our tests, so it is as sure as the calculated order and structure."}, "notes": ["The remaining notes are on the crystal's structure and ground state.", "r²SCAN puts the magnetic metals Cr, Fe and Co too low in energy beside many of their compounds, so one that has been made can seem unstable, most of all where that element is among its competing phases.", "r²SCAN can give a metal moments that are too large, or that the real one lacks, and can choose the wrong order."], "structure": {"cell": {"a": 4.267, "b": 9.96, "c": 12.185}, "sites": [["Y", "4c", 0, 0.02, 0.25], ["Y", "8f", 0, 0.2698, 0.604], ["Co", "4c", 0, 0.3265, 0.25], ["Co", "8f", 0, 0.4379, 0.0849], ["Ni", "4a", 0, 0, 0]], "relaxed_in": "r²SCAN", "starting_structure": "a calculated one from the Alexandria database"}, "values": {"is_altermagnet": false, "largest_spin_moment_within_a_sphere_μB": 1.57, "best_other_order_less_best_altermagnet_meV_per_magnetic_atom": -66}, "ground_state": {"method": "r²SCAN", "program": "dft", "energy_above_hull_meV_per_atom": 66, "magnetic_order": "antiferromagnetic"}, "notes_on_the_results": {"notes": ["In the calculated order, spins are parallel out to 4.27 Å, and opposed in all of the Co1–Ni pairs at 4.46 Å and in all of the Co2–Ni pairs at 4.48 Å. An element's sites are numbered as they come in the structure. The real crystal's pattern can be another.", "It isn't an altermagnet, since a translation takes one spin's atoms to the other's, which makes the two spins' bands the same at every k-point. Of the orders that were searched, the best altermagnet lies 66 meV per Co or Ni atom higher. That compares the best order of each sort on the structure and k-points of the search's rougher runs, and so leaves out what each gains by relaxing."]}}